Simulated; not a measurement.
{"formula": "Cs2RaP2O6", "space_group": "R-3m", "property": "refractive index and optical absorption", "method": {"name": "r²SCAN by independent particles, moved to HSE06's gap, without excitons, local fields, phonons or spin–orbit coupling", "program": "dft", "known_error": "In our tests on 54 crystals with direct gaps over 1.2 eV, it missed the refractive index measured below the gap by 3% on average, while Abbe numbers were about a quarter too high, and absorption near the edge was often only half the measured."}, "notes": ["The remaining notes are on the crystal's structure and ground state.", "Nearly all the compounds of Ra from which the hull is built are copies of like elements' compounds, so a missing competing phase is likelier than usual.", "The gap in r²SCAN is typically 20 to 30% too narrow, by our tests."], "values": {"refractive_index_at_long_wavelengths": 1.68, "electronic_permittivity": 2.83, "refractive_index_at_589_nm": 1.7, "birefringence_at_long_wavelengths": 0.007, "birefringence_at_589_nm": 0.006, "abbe_number": 54, "onset_of_direct_absorption_at_1_per_μm_eV": 6.31, "onset_above_band_gap_eV": 0.55, "onset_of_direct_absorption_at_10_per_μm_eV": 6.73, "direct_absorption_at_589_nm_per_μm": 0, "efficiency_of_an_ideal_solar_cell_0.5_μm_thick_by_direct_absorption_percent": 0.0}, "structure": {"cell": {"a": 6.361, "c": 18.863}, "sites": [["Cs", "6c", 0, 0, 0.2255], ["Ra", "3a", 0, 0, 0], ["P", "6c", 0, 0, 0.4419], ["O", "18h", 0.1337, 0.8663, 0.5813]], "relaxed_in": "r²SCAN", "starting_structure": "a guess, made by putting other elements into another crystal's structure, with its cell estimated from like compounds, by learned potentials and a fit to DFT's volumes"}, "ground_state": {"method": "r²SCAN", "program": "dft", "energy_above_hull_meV_per_atom": 12, "magnetic_order": "none"}, "notes_on_the_results": {"notes": ["Every transition is moved up by 0.77 eV, which makes the least direct gap 6.24 eV, as in HSE06. The band gap in HSE06 is 5.76 eV, and without phonons nothing is absorbed between the two.", "The transition across r²SCAN's least direct gap, at Γ, is forbidden or nearly so: its Kane energy 2|p|²/m is under 0.01 eV. The first transition at that point whose mean Kane energy is 1 eV or more lies 1.40 eV higher.", "Some polarisation reaches 1 per μm at 6.27 eV, and at 6.47 eV all of them do, a spread of 0.20 eV. By axis, it is first reached at 6.47 eV across c and 6.27 eV along c.", "Up to 13 eV, the mean ε₂, smoothed by 0.1 eV, has peaks of 1.1 at 7.0 eV, 3.4 at 9.2 eV and 2.4 at 12.2 eV.", "The onsets share the error of HSE06's gap. In our tests on crystals other than halides to which it gave 4 to 6 eV, HSE06 missed 14 measured band gaps by 0.4 eV on average, nearly always too narrow, and 28 edges of absorption by as much, either way."]}, "run_times": {"this_property": ["HSE06 single point with band energies (11 atoms, 25 k-points, bands at 3 k-points): 20 s on 16 vCPUs (Intel Xeon).", "r²SCAN single point with independent-particle optics, 2 runs (11 atoms, 108 k-points): 18 s (1 k-point for the optics, 31 empty bands) and 9.4 min (48 empty bands, k·p interpolation between the k-points) on 4 vCPUs (Intel Xeon).", "Together these used 44 vCPU-minutes."]}}